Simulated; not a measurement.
{"material": "amorphous SiO₂/largely crystalline HfO₂ with an oxide layer of 75% La and 25% Sm", "family": "dipole layers between amorphous silica and largely crystalline hafnia", "design": {"dopant": "La", "codopant": "Sm", "share": 25}, "added_cations_1e14_per_cm2": {"La": 5.44, "Sm": 1.81}, "method": "Learned potentials made this structure. NEP89 quenched the two films, and PET-MAD relaxed them, and then, with every mass set to 25 u, melted the middle of the stack at 5000 K, held it at 3200 K for 4.5 ps, cooled it to 1400 K in 9 ps and then to 100 K, and relaxed it. r²SCAN in our DFT code at 500 eV (PAW, Γ point, dipole correction) then relaxed it for up to 12 steps, towards 0.12 eV/Å. Atoms tagged 0 stayed where the potentials put them, and those tagged 2 moved as one body. The undoped stacks' and crystalline oxides' values were calculated beforehand in our DFT code, with the same PAW files. A threshold shift is the vacuum step of a blank, which is the same stack with a layer of HfO₂, less this stack's. The learned potential is poor for open 4f shells, so it melted Y in place of Sm, and only the DFT relaxation tells the two apart. There Sm is trivalent, with its 4f electrons held in the core, so their levels are left out of the gap.", "check_against_measurements": "This method missed its check: for six elements, differences between mean shifts were 0.32 V off, where 0.25 was allowed and predicting no change gives 0.44. That supports a large change's direction, and not its size. The other quantities are unchecked. No measured shift was compared for Sm.", "limits": "There is no silicon channel, gate metal or fixed charge, and the layer was put at the interface by hand. The potentials have no explicit long-range electrostatics. PET-MAD's energies favour large dipoles more than r²SCAN's do, so it probably exaggerates differences between layers. The slab's free faces can set its gap. The melt's height is fixed by an assumed volume for each oxide, which the added thickness mostly repeats.", "note": "This is one small glass. Its step scatters from glass to glass by 0.6 to 1.2 V, depending on the layer, so only the mean of many is a prediction. A state's shares are as our DFT code divides it among the atoms, and another division would give other shares.", "caution": "Some of these results are doubtful; see the notes after them.", "zero_of_the_shifts": "The blank only adds HfO₂ to HfO₂, which should shift nothing, yet its vacuum step lies 0.26 ± 0.05 V from that of the stack with no layer, for an unknown cause. So the zero of these shifts is unsure by about that much, and those from the blank were mostly more negative than the measured ones.", "threshold_shift_of_all_cells_V": {"mean": -0.629, "standard_error": 0.072, "cells": 127, "mean_from_the_stack_with_no_layer": -0.373}, "r2SCAN": {"vacuum_step_hafnia_less_silica_eV": -1.051, "slab_gap_eV": 4.121, "highest_filled_state_shares": {"Si": 0.01, "O": 0.95, "Hf": 0.02, "La": 0.01, "Sm": 0.0}, "lowest_empty_state_shares": {"Si": 0.0, "O": 0.4, "Hf": 0.6, "La": 0.0, "Sm": 0.0}, "threshold_shift_V": -0.197, "largest_force_left_eV_per_angstrom": 0.095, "dopants": {"La": {"effective_coordination_number": 4.88, "oxygen_bond_angstrom": 2.406, "share_of_its_oxygens_on_Si": 0.48, "share_of_its_oxygens_on_Hf": 0.52}, "Sm": {"effective_coordination_number": 6.31, "oxygen_bond_angstrom": 2.362, "share_of_its_oxygens_on_Si": 0.38, "share_of_its_oxygens_on_Hf": 0.54}}, "Si_O_Si_bridges": 41, "oxygens_on_one_Si": 14, "O_O_bonds": 0}, "structure_from_the_learned_potentials": {"cell_angstrom": [10.5, 10.5, 30.0], "elements": "Si O O O O O O Si O Si O O Si O Si Si O O O O O O O Si O Si Si Si O Si O O Si O Si O O O Si Si O O O O O O Si Si O O O O O O Si Si O O O O O Si Si O O O O Si O Si O Si Hf O O Hf O O Hf Hf Hf O O Hf O O Hf O O O O O O Hf Hf O O Hf O O O O O O O O Hf O O Hf O O Hf Hf O O Hf O O O O O O Hf O Hf O O O Hf O O O Hf Hf Hf Hf O O O O O Hf Hf La O O La O Sm O O La O La O La O O La O O O Sm", "tags": "11101010101011101001100101010110001111101001011000011100110100110100000121111222111222112121221211121112111222122122121122212111121221212121222211111111111111111111", "positions_angstrom": [[9.673, 4.985, 12.182], [10.408, 3.537, 12.007], [0.092, 6.038, 13.023], [4.388, 4.452, 6.368], [2.642, 7.006, 11.191], [7.135, 4.186, 6.301], [1.123, 1.264, 11.692], [8.097, 5.47, 6.676], [7.222, 2.416, 12.346], [2.338, 1.19, 6.112], [6.527, 1.316, 10.096], [5.652, 2.505, 7.745], [5.796, 6.295, 9.328], [7.202, 6.666, 10.026], [0.111, 2.33, 10.918], [0.326, 8.301, 8.737], [4.651, 8.282, 15.325], [5.387, 7.601, 8.346], [7.51, 8.94, 7.279], [7.881, 10.367, 11.921], [5.909, 1.466, 16.166], [2.685, 3.723, 8.08], [7.8, 0.941, 7.87], [5.568, 3.039, 16.23], [9.202, 10.196, 5.724], [7.68, 1.335, 11.267], [0.176, 9.542, 6.055], [3.947, 6.324, 11.861], [9.549, 5.746, 5.976], [2.793, 0.99, 11.506], [9.379, 7.818, 9.38], [5.148, 8.707, 6.084], [6.307, 1.23, 8.517], [0.181, 9.492, 7.669], [2.056, 8.516, 11.333], [4.589, 7.556, 12.69], [1.252, 8.737, 9.95], [4.844, 5.934, 10.578], [8.705, 6.338, 9.526], [5.132, 10.328, 6.34], [8.372, 4.953, 13.124], [1.743, 5.409, 6.14], [5.978, 4.854, 8.582], [8.307, 0.214, 14.528], [0.517, 6.892, 7.947], [3.159, 1.717, 10.048], [5.48, 7.902, 13.997], [0.481, 6.482, 6.373], [0.49, 7.967, 5.587], [2.345, 2.781, 5.655], [3.814, 0.568, 5.795], [3.824, 5.006, 12.805], [2.964, 9.848, 11.416], [6.77, 4.086, 15.853], [2.765, 4.144, 6.51], [6.256, 7.944, 7.015], [9.471, 5.511, 10.677], [1.362, 3.048, 14.488], [8.501, 5.274, 8.252], [4.51, 3.222, 14.936], [6.557, 0.323, 5.677], [7.849, 10.387, 6.608], [7.808, 9.665, 13.397], [1.264, 8.384, 12.754], [1.267, 0.123, 5.483], [0.845, 2.739, 9.55], [5.297, 0.058, 7.966], [2.272, 2.344, 8.826], [1.971, 1.234, 7.696], [5.749, 4.013, 7.191], [7.004, 6.656, 6.396], [0.996, 7.158, 13.777], [10.004, 2.241, 24.082], [4.224, 8.904, 19.612], [7.292, 4.051, 20.821], [0.517, 5.502, 20.405], [10.156, 0.792, 19.965], [3.606, 3.99, 24.509], [2.163, 7.488, 22.987], [4.754, 5.738, 24.075], [3.3, 4.131, 18.751], [7.093, 9.152, 18.526], [2.04, 4.072, 20.85], [10.002, 5.74, 24.09], [6.004, 5.739, 22.49], [6.046, 0.488, 24.456], [0.934, 2.225, 20.383], [10.235, 3.668, 19.76], [8.854, 7.491, 24.517], [2.404, 2.276, 18.903], [8.857, 0.497, 24.517], [4.829, 3.766, 20.118], [8.855, 3.989, 24.512], [4.752, 9.235, 24.08], [0.367, 9.528, 20.452], [0.753, 9.233, 22.505], [8.57, 8.269, 13.452], [1.075, 6.217, 16.656], [2.595, 4.693, 16.607], [0.797, 3.992, 24.455], [6.753, 7.468, 20.774], [4.28, 6.09, 19.126], [10.106, 0.506, 16.544], [3.281, 9.237, 22.693], [4.818, 3.621, 17.531], [2.112, 6.237, 14.551], [2.807, 7.556, 19.102], [8.533, 2.241, 22.693], [0.797, 0.49, 24.455], [7.419, 7.49, 22.983], [1.81, 10.352, 14.754], [3.605, 7.488, 24.508], [10.004, 9.239, 24.092], [5.984, 5.561, 20.322], [8.532, 9.242, 22.706], [3.278, 5.738, 22.692], [2.773, 4.26, 14.612], [0.76, 2.239, 22.5], [1.673, 5.657, 18.738], [7.228, 0.49, 20.92], [0.752, 5.743, 22.503], [3.284, 2.237, 22.698], [6.046, 3.995, 24.455], [6.347, 2.249, 20.24], [3.606, 0.486, 24.511], [6.142, 9.384, 20.25], [2.113, 0.489, 20.889], [5.071, 0.793, 19.632], [6.957, 5.841, 18.576], [7.42, 0.491, 22.989], [1.619, 7.415, 20.776], [8.531, 5.741, 22.702], [6.045, 7.485, 24.451], [8.543, 7.54, 18.525], [7.417, 3.991, 22.983], [3.25, 0.334, 19.016], [4.752, 2.238, 24.088], [9.338, 5.975, 19.52], [6.006, 2.245, 22.505], [10.355, 7.698, 17.64], [0.796, 7.49, 24.465], [6.006, 9.234, 22.498], [2.168, 3.988, 22.982], [2.169, 0.487, 22.984], [6.211, 4.11, 13.288], [6.314, 6.534, 14.347], [3.617, 1.488, 12.761], [0.103, 1.168, 14.278], [7.675, 7.398, 16.592], [1.179, 9.466, 16.666], [9.886, 5.213, 16.346], [0.264, 7.678, 15.132], [4.044, 0.29, 14.849], [2.586, 7.604, 17.142], [5.56, 6.523, 16.761], [9.156, 1.701, 10.638], [7.883, 0.348, 16.982], [6.199, 9.338, 13.668], [3.192, 0.126, 17.091], [8.623, 4.13, 18.101], [1.68, 9.388, 18.918], [7.428, 2.208, 18.565], [9.258, 8.62, 20.044], [8.637, 6.596, 14.801]]}, "structure_after_r2SCAN": {"cell_angstrom": [10.5, 10.5, 30.0], "elements": "Si O O O O O O Si O Si O O Si O Si Si O O O O O O O Si O Si Si Si O Si O O Si O Si O O O Si Si O O O O O O Si Si O O O O O O Si Si O O O O O Si Si O O O O Si O Si O Si Hf O O Hf O O Hf Hf Hf O O Hf O O Hf O O O O O O Hf Hf O O Hf O O O O O O O O Hf O O Hf O O Hf Hf O O Hf O O O O O O Hf O Hf O O O Hf O O O Hf Hf Hf Hf O O O O O Hf Hf La O O La O Sm O O La O La O La O O La O O O Sm", "tags": "11101010101011101001100101010110001111101001011000011100110100110100000121111222111222112121221211121112111222122122121122212111121221212121222211111111111111111111", "positions_angstrom": [[9.705, 5.069, 12.14], [10.438, 3.612, 11.994], [0.103, 6.134, 12.984], [4.388, 4.452, 6.368], [2.628, 7.126, 11.115], [7.135, 4.186, 6.301], [1.126, 1.36, 11.668], [8.097, 5.47, 6.676], [7.188, 2.469, 12.327], [2.338, 1.19, 6.112], [6.522, 1.348, 10.087], [5.652, 2.505, 7.745], [5.804, 6.302, 9.317], [7.211, 6.652, 10.023], [0.111, 2.412, 10.885], [0.326, 8.301, 8.737], [4.583, 8.543, 15.168], [5.387, 7.601, 8.346], [7.51, 8.94, 7.279], [7.969, 10.451, 11.849], [5.901, 1.755, 16.093], [2.685, 3.723, 8.08], [7.8, 0.941, 7.87], [5.63, 3.348, 16.149], [9.202, 10.196, 5.724], [7.687, 1.413, 11.241], [0.176, 9.542, 6.055], [3.931, 6.468, 11.795], [9.549, 5.746, 5.976], [2.791, 1.084, 11.492], [9.368, 7.841, 9.357], [5.148, 8.707, 6.084], [6.307, 1.23, 8.517], [0.181, 9.492, 7.669], [2.045, 8.634, 11.291], [4.59, 7.736, 12.547], [1.235, 8.832, 9.915], [4.835, 5.974, 10.554], [8.715, 6.356, 9.504], [5.132, 10.328, 6.34], [8.365, 5.027, 13.018], [1.743, 5.409, 6.14], [5.978, 4.854, 8.582], [8.327, 0.312, 14.456], [0.517, 6.892, 7.947], [3.18, 1.764, 10.029], [5.44, 8.096, 13.878], [0.481, 6.482, 6.373], [0.49, 7.967, 5.587], [2.345, 2.781, 5.655], [3.814, 0.568, 5.795], [3.797, 5.184, 12.767], [2.967, 9.951, 11.392], [6.877, 4.321, 15.735], [2.765, 4.144, 6.51], [6.256, 7.944, 7.015], [9.54, 5.546, 10.618], [1.389, 3.356, 14.45], [8.501, 5.274, 8.252], [4.56, 3.513, 14.866], [6.557, 0.323, 5.677], [7.849, 10.387, 6.608], [7.85, 9.756, 13.323], [1.224, 8.514, 12.683], [1.267, 0.123, 5.483], [0.841, 2.778, 9.51], [5.297, 0.058, 7.966], [2.272, 2.344, 8.826], [1.971, 1.234, 7.696], [5.749, 4.013, 7.191], [7.004, 6.656, 6.396], [0.949, 7.314, 13.719], [10.02, 2.589, 23.985], [4.238, 9.232, 19.506], [7.311, 4.374, 20.717], [0.538, 5.839, 20.319], [10.191, 1.142, 19.944], [3.622, 4.338, 24.412], [2.179, 7.836, 22.89], [4.77, 6.086, 23.978], [3.337, 4.459, 18.655], [7.076, 9.459, 18.44], [2.075, 4.411, 20.768], [10.018, 6.088, 23.994], [6.02, 6.087, 22.393], [6.062, 0.836, 24.36], [0.995, 2.563, 20.289], [10.312, 4.002, 19.636], [8.87, 7.839, 24.421], [2.458, 2.604, 18.805], [8.873, 0.845, 24.42], [4.853, 4.088, 20.022], [8.871, 4.337, 24.416], [4.768, 9.583, 23.984], [0.377, 9.862, 20.367], [0.769, 9.581, 22.409], [8.575, 8.346, 13.361], [1.092, 6.488, 16.609], [2.672, 5.003, 16.575], [0.813, 4.34, 24.358], [6.79, 7.805, 20.676], [4.3, 6.425, 19.063], [10.062, 0.929, 16.473], [3.297, 9.585, 22.596], [4.904, 3.995, 17.437], [2.12, 6.481, 14.496], [2.816, 7.886, 19.025], [8.549, 2.589, 22.596], [0.813, 0.838, 24.358], [7.435, 7.838, 22.887], [1.757, 10.692, 14.609], [3.621, 7.836, 24.411], [10.02, 9.587, 23.996], [5.999, 5.886, 20.237], [8.548, 9.59, 22.609], [3.294, 6.086, 22.595], [2.813, 4.536, 14.59], [0.776, 2.587, 22.403], [1.697, 5.99, 18.667], [7.236, 0.824, 20.83], [0.768, 6.091, 22.407], [3.3, 2.585, 22.602], [6.062, 4.343, 24.359], [6.359, 2.568, 20.144], [3.622, 0.834, 24.415], [6.147, 9.724, 20.16], [2.164, 0.829, 20.791], [5.088, 1.115, 19.528], [6.96, 6.153, 18.503], [7.436, 0.839, 22.892], [1.633, 7.754, 20.698], [8.547, 6.089, 22.606], [6.061, 7.833, 24.354], [8.513, 7.824, 18.478], [7.433, 4.339, 22.887], [3.27, 0.648, 18.915], [4.768, 2.586, 23.991], [9.326, 6.298, 19.518], [6.022, 2.593, 22.408], [10.337, 7.937, 17.571], [0.812, 7.838, 24.368], [6.022, 9.582, 22.402], [2.184, 4.336, 22.886], [2.185, 0.835, 22.888], [6.181, 4.249, 13.142], [6.211, 6.71, 14.287], [3.648, 1.646, 12.693], [0.042, 1.542, 14.223], [7.622, 7.685, 16.54], [1.12, 9.769, 16.552], [9.958, 5.386, 16.339], [0.229, 7.854, 15.068], [4.037, 0.538, 14.77], [2.616, 7.886, 17.07], [5.488, 6.838, 16.708], [9.138, 1.844, 10.601], [7.841, 0.617, 16.872], [6.222, 9.488, 13.538], [3.196, 0.427, 16.99], [8.633, 4.413, 18.076], [1.689, 9.705, 18.834], [7.416, 2.506, 18.465], [9.272, 8.982, 19.917], [8.584, 6.667, 14.786]]}, "notes_on_the_results": {"known_limit": "Where our DFT code holds a lanthanide's 4f shell in the core, it uses pslibrary's PAW files with an added f projector. That projector was set by agreement with VASP, so a repeat in VASP isn't wholly independent. "}, "run_times": ["melt and quench of 2 cells with the learned potential PET-MAD, 64 runs (164 atoms): 2,258 to 6,462 s each on 4 vCPUs (AMD EPYC, Intel Xeon).", "r²SCAN relaxation in our DFT code, 128 runs (164 atoms): 135 to 974 s each on 16 vCPUs (AMD EPYC, Intel Xeon).", "HSE06 single point in our DFT code, 4 runs (164 atoms): 419 to 680 s each on 16 vCPUs (AMD EPYC, Intel Xeon)."]}